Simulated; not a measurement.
{"formula": "MnNiRhSn", "space_group": "I-4m2", "property": "optical response and colour of a metal", "method": {"name": "r²SCAN", "program": "dft", "known_error": "In our tests on 21 metals, its reflectance near 633 nm missed the measured one by 4 percentage points in the median, but by 19 to 28 in copper, TiN and AuAl₂, and in an earlier test by 38 in VN."}, "notes": ["The spectrum is that of independent particles, without local fields or spin–orbit coupling. The free electrons' damping isn't calculated, but taken as 0.1 eV. The transitions between bands are smeared by 0.1 eV, and their lifetimes, which would smooth peaks and dips, are left out.", "A reflectance is a flat surface's at normal incidence, and the colour is that of its mirror reflection in daylight. They and ε are means over polarisations. The film is free-standing and has that mean ε, and the sunlight is AM1.5G. The sphere is far smaller than the wavelength, and a value for a range is a mean over photon energy. The dip is the lowest clear local minimum from 390 to 750 nm, and its place is only rough.", "These are the figures of the magnetic order that is given, and can change much with that order. The plasma energy and colour can be far off if the moments are false.", "The lowest plasmon is taken as the first energy at which ε₁ rises through zero with an ε₂ under 2, or under 5 if that zero is sharp. The strongest peak of energy loss can lie far higher. Over 8 eV ε₁ often grazes zero, so the plasmon can be many eV wide, and another zero could have counted. Its energy hasn't been tested against measurement.", "The remaining notes are on the crystal's structure and ground state.", "r²SCAN can give a metal moments that are too large, or that the real one lacks, and can choose the wrong order."], "structure": {"cell": {"a": 4.149, "c": 6.783}, "sites": [["Mn", "2a", 0, 0, 0], ["Ni", "2c", 0, 0.5, 0.25], ["Rh", "2d", 0, 0.5, 0.75], ["Sn", "2b", 0, 0, 0.5]], "relaxed_in": "r²SCAN", "starting_structure": "a calculated one from the Alexandria database"}, "values": {"unscreened_plasma_energy_of_free_electrons_eV": 6.05, "least_unscreened_plasma_energy_over_polarisations_eV": 5.17, "polarisation_of_plasmon_and_onset": "along c", "lowest_plasmon_eV": 14.57, "interband_onset_eV": null, "reflectance_percent": {"450 nm": 40, "550 nm": 46, "633 nm": 46, "650 nm": 47}, "permittivity_at_633_nm": {"ε1": 1.8, "ε2": 14}, "dip_in_reflectance": {"wavelength_nm": 400, "reflectance_percent": 38}, "interband_ε2": {"0.5 eV": 21, "0.75 eV": 10, "1 eV": 8.6, "1.25 eV": 8.8, "1.5 eV": 12, "2 eV": 13, "3 eV": 10, "5 eV": 7.9}, "colour_CIELAB": {"L*": 73, "a*": -4, "b*": 5, "C*": 6}, "sunlight_absorbed_by_an_opaque_piece_percent": 44, "daylight_through_a_10_nm_film_percent": 31, "width_of_hyperbolic_range_eV": 0.0, "absorption_of_a_small_sphere_in_water_um2_per_um3": {"400 to 700 nm": 18, "700 to 1350 nm": 8.1}, "mean_interband_ε2_from_800_to_2500_nm": 11}, "ground_state": {"method": "r²SCAN", "program": "dft", "energy_above_hull_meV_per_atom": 37, "magnetic_order": "ferromagnetic"}, "notes_on_the_results": {"notes": ["The free electrons' plasma energy is 6.05 eV (5.2 across c and 7.5 along c). The plasmon is given for light polarised along c, where the crystal conducts best. That polarisation's ε₁ first rises through zero at 2.60 eV, but with an ε₂ of 9.4 that is too damped to count as a plasmon. The lowest zero that is sharp, or has little loss, is the plasmon at 14.57 eV.", "Up to 8 eV, the mean ε₂ of the transitions between bands has local peaks of 15 at 2.3 eV and 14 at 3.7 eV. For light polarised along c, the ε₂ of the transitions between bands is already over 1 at 0.3 eV, the lowest energy that is looked at, so no onset is given. A clear window, in which it stays under 1 just above the plasmon, is looked for only where the plasmon lies under 5 eV.", "At 633 nm, by axis, ε is 3.5 + 15i across c and −1.7 + 10i along c.", "The absorption of a small sphere of it in water has no strong, clear peak between 0.5 and 5 eV, but rises to 63 μm² per μm³ by 5 eV. The sphere's plasmon needs ε₁ near −3.5 and a small ε₂.", "From 1.25 eV to 2.59 eV, ε₁ is negative for one polarisation and positive for another, and that is the widest of several such stretches. But to count as hyperbolic it has to be larger in size than ε₂ in both, and no such range is 0.05 eV wide. Within that stretch it comes nearest at 1.48 eV, where ε is 4.9 + 15i across c and −11 + 9.5i along c."]}, "run_times": {"this_property": ["r²SCAN single point with independent-particle optics (4 atoms, 3,888 k-points, 972-point k-mesh for the optics, 70 bands, k·p interpolation between the k-points, spin-polarised): 3.0 min on 4 vCPUs (Intel Xeon)."]}}